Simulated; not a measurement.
{"series": "Responses to fields and strains: HfO2 with n La on cation sites, n Y on cation sites and n anion vacancies, in a cell of 32 formula units, stress-free", "what_changes": "the number n", "about": "These values are gathered from the members' own records, and the series may have further members that aren't given here. A pair of members is compared in the methods that have both. The methods disagree on it if two put it in opposite orders, each by more than any stated margin, and it's otherwise too close to tell if one is within that margin. Signs are counted likewise. A percentage is null where the mean size is within the margin. Agreement between methods doesn't show that they're right.", "quantities": [{"quantity": "the polar phase's mean static permittivity", "methods_and_checks": ["DFT, for one domain at 0 K, from structures that the learned potential PET-MAD proposed. Each functional has its own relaxations. Against measurements, the static permittivity of stress-free cells in r²SCAN+rVV10 had errors of −31 to +145% (8 values) in HfO2 and its alloys and −11 to +27% (6 values) in ZrO2 and its alloys."], "members": [{"member": "n = 0 (Hf32O64)", "r²SCAN+rVV10": 20.9, "r²SCAN": 21.6, "PBEsol": 22.3, "LDA": 21.1, "HSE06": 20.8}, {"member": "n = 1 (Hf30LaYO63)", "r²SCAN+rVV10": 21.4, "r²SCAN": 22.1, "PBEsol": 22.7, "LDA": 21.5, "HSE06": 21.4}, {"member": "n = 2 (Hf28La2Y2O62)", "r²SCAN+rVV10": 23.1, "r²SCAN": 23.5, "PBEsol": 24.9, "LDA": 24.6, "HSE06": 23.1}], "agreement": {"margin": 0.2, "all methods": {"on_each_member's_sign": {"agree": 3, "disagree": 0}, "on_each_pair's_order": {"agree": 3, "disagree": 0}}, "r²SCAN against r²SCAN+rVV10": {"on_each_member's_sign": {"agree": 3, "disagree": 0}, "on_each_pair's_order": {"agree": 3, "disagree": 0}, "mean_difference": 0.6, "mean_absolute_difference_as_percent_of_the_mean_size": 2.8, "mean_absolute_difference_in_changes_between_members_as_percent_of_their_mean_size": 13.6}, "PBEsol against r²SCAN+rVV10": {"on_each_member's_sign": {"agree": 3, "disagree": 0}, "on_each_pair's_order": {"agree": 3, "disagree": 0}, "mean_difference": 1.5, "mean_absolute_difference_as_percent_of_the_mean_size": 6.9, "mean_absolute_difference_in_changes_between_members_as_percent_of_their_mean_size": 22.7}, "LDA against r²SCAN+rVV10": {"on_each_member's_sign": {"agree": 3, "disagree": 0}, "on_each_pair's_order": {"agree": 3, "disagree": 0}, "mean_difference": 0.6, "mean_absolute_difference_as_percent_of_the_mean_size": 2.8, "mean_absolute_difference_in_changes_between_members_as_percent_of_their_mean_size": 63.6}, "HSE06 against r²SCAN+rVV10": {"on_each_member's_sign": {"agree": 3, "disagree": 0}, "on_each_pair's_order": {"agree": 3, "disagree": 0}, "mean_difference": -0.0333, "mean_absolute_difference_as_percent_of_the_mean_size": 0.2, "mean_absolute_difference_in_changes_between_members_as_percent_of_their_mean_size": 4.5}}}, {"quantity": "the polar phase's e33, in C/m²", "methods_and_checks": ["DFT, for one domain at 0 K, from structures that the learned potential PET-MAD proposed. Each functional has its own relaxations. Signs are for an axis along the polarisation, as counted from the fluorite structure. This quantity wasn't checked against measurements in HfO2 or ZrO2."], "members": [{"member": "n = 0 (Hf32O64)", "r²SCAN+rVV10": -1.4, "r²SCAN": -1.27, "PBEsol": -1.34, "LDA": -1.47, "HSE06": -1.3}, {"member": "n = 1 (Hf30LaYO63)", "r²SCAN+rVV10": -1.49, "r²SCAN": -1.35, "PBEsol": -1.41, "LDA": -1.56, "HSE06": -1.36}, {"member": "n = 2 (Hf28La2Y2O62)", "r²SCAN": -0.86, "PBEsol": -0.88, "LDA": -0.92, "HSE06": -0.76}]}, {"quantity": "the polar phase's d33 with its plane clamped, in pm/V", "methods_and_checks": ["DFT, for one domain at 0 K, from structures that the learned potential PET-MAD proposed. Each functional has its own relaxations. Signs are for an axis along the polarisation, as counted from the fluorite structure. This quantity wasn't checked against measurements in HfO2 or ZrO2."], "members": [{"member": "n = 0 (Hf32O64)", "r²SCAN+rVV10": -3.42, "r²SCAN": -3.1, "PBEsol": -3.42, "LDA": -3.64, "HSE06": -3.11}, {"member": "n = 1 (Hf30LaYO63)", "r²SCAN+rVV10": -3.93, "r²SCAN": -3.55, "PBEsol": -3.87, "LDA": -4.15, "HSE06": -3.5}, {"member": "n = 2 (Hf28La2Y2O62)", "r²SCAN": -2.09, "PBEsol": -2.17, "LDA": -2.02, "HSE06": -1.74}]}, {"quantity": "the tetragonal phase's mean static permittivity", "methods_and_checks": ["DFT, for one domain at 0 K, from structures that the learned potential PET-MAD proposed. Each functional has its own relaxations. Against measurements, the static permittivity of stress-free cells in r²SCAN+rVV10 had errors of −31 to +145% (8 values) in HfO2 and its alloys and −11 to +27% (6 values) in ZrO2 and its alloys."], "members": [{"member": "n = 0 (Hf32O64)", "r²SCAN+rVV10": 79.6, "r²SCAN": 122.1, "PBEsol": 85.4, "LDA": 56.2, "HSE06": 81.3}, {"member": "n = 1 (Hf30LaYO63)", "note": "In every method the tetragonal cell has distorted with the cell's own period, and only 27 to 34% of the Hf and Zr that could have eight bonds keep them. That can halve its permittivity.", "r²SCAN+rVV10": 29.0, "r²SCAN": 30.5, "PBEsol": 31.2, "LDA": 27.9, "HSE06": 29.8}, {"member": "n = 2 (Hf28La2Y2O62)", "note": "In every method the tetragonal cell has distorted with the cell's own period, and only 52 to 67% of the Hf and Zr that could have eight bonds keep them. That can halve its permittivity.", "r²SCAN+rVV10": 34.1, "r²SCAN": 34.5, "PBEsol": 35.0, "LDA": 34.9, "HSE06": 32.3}], "agreement": {"margin": 0.6, "all methods": {"on_each_member's_sign": {"agree": 3, "disagree": 0}, "on_each_pair's_order": {"agree": 3, "disagree": 0}}, "r²SCAN against r²SCAN+rVV10": {"on_each_member's_sign": {"agree": 3, "disagree": 0}, "on_each_pair's_order": {"agree": 3, "disagree": 0}, "mean_difference": 14.8, "mean_absolute_difference_as_percent_of_the_mean_size": 31.1, "mean_absolute_difference_in_changes_between_members_as_percent_of_their_mean_size": 83.2}, "PBEsol against r²SCAN+rVV10": {"on_each_member's_sign": {"agree": 3, "disagree": 0}, "on_each_pair's_order": {"agree": 3, "disagree": 0}, "mean_difference": 2.97, "mean_absolute_difference_as_percent_of_the_mean_size": 6.2, "mean_absolute_difference_in_changes_between_members_as_percent_of_their_mean_size": 9.7}, "LDA against r²SCAN+rVV10": {"on_each_member's_sign": {"agree": 3, "disagree": 0}, "on_each_pair's_order": {"agree": 3, "disagree": 0}, "mean_difference": -7.9, "mean_absolute_difference_as_percent_of_the_mean_size": 17.7, "mean_absolute_difference_in_changes_between_members_as_percent_of_their_mean_size": 47.8}, "HSE06 against r²SCAN+rVV10": {"on_each_member's_sign": {"agree": 3, "disagree": 0}, "on_each_pair's_order": {"agree": 3, "disagree": 0}, "mean_difference": 0.233, "mean_absolute_difference_as_percent_of_the_mean_size": 3.0, "mean_absolute_difference_in_changes_between_members_as_percent_of_their_mean_size": 6.9}}}, {"quantity": "the monoclinic phase's mean static permittivity", "methods_and_checks": ["DFT, for one domain at 0 K, from structures that the learned potential PET-MAD proposed. Each functional has its own relaxations. Against measurements, the static permittivity of stress-free cells in r²SCAN+rVV10 had errors of −31 to +145% (8 values) in HfO2 and its alloys and −11 to +27% (6 values) in ZrO2 and its alloys."], "members": [{"member": "n = 0 (Hf32O64)", "r²SCAN+rVV10": 17.3, "r²SCAN": 17.6, "PBEsol": 18.2, "LDA": 17.5, "HSE06": 17.0}, {"member": "n = 1 (Hf30LaYO63)", "r²SCAN+rVV10": 17.7, "r²SCAN": 18.1, "PBEsol": 18.7, "LDA": 17.8, "HSE06": 17.5}, {"member": "n = 2 (Hf28La2Y2O62)", "r²SCAN+rVV10": 18.5, "r²SCAN": 19.0, "PBEsol": 19.4, "LDA": 18.4, "HSE06": 18.2}], "agreement": {"margin": 0.2, "all methods": {"on_each_member's_sign": {"agree": 3, "disagree": 0}, "on_each_pair's_order": {"agree": 3, "disagree": 0}}, "r²SCAN against r²SCAN+rVV10": {"on_each_member's_sign": {"agree": 3, "disagree": 0}, "on_each_pair's_order": {"agree": 3, "disagree": 0}, "mean_difference": 0.4, "mean_absolute_difference_as_percent_of_the_mean_size": 2.2, "mean_absolute_difference_in_changes_between_members_as_percent_of_their_mean_size": 16.7}, "PBEsol against r²SCAN+rVV10": {"on_each_member's_sign": {"agree": 3, "disagree": 0}, "on_each_pair's_order": {"agree": 3, "disagree": 0}, "mean_difference": 0.933, "mean_absolute_difference_as_percent_of_the_mean_size": 5.2, "mean_absolute_difference_in_changes_between_members_as_percent_of_their_mean_size": 8.3}, "LDA against r²SCAN+rVV10": {"on_each_member's_sign": {"agree": 3, "disagree": 0}, "on_each_pair's_order": {"agree": 3, "disagree": 0}, "mean_difference": 0.0667, "mean_absolute_difference_as_percent_of_the_mean_size": 0.7, "mean_absolute_difference_in_changes_between_members_as_percent_of_their_mean_size": 25.0}, "HSE06 against r²SCAN+rVV10": {"on_each_member's_sign": {"agree": 3, "disagree": 0}, "on_each_pair's_order": {"agree": 3, "disagree": 0}, "mean_difference": -0.267, "mean_absolute_difference_as_percent_of_the_mean_size": 1.5, "mean_absolute_difference_in_changes_between_members_as_percent_of_their_mean_size": 8.3}}}]}